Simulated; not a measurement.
{"formula": "KVAsI6", "space_group": "P312", "property": "relaxed structure and formation energy", "method": {"name": "r²SCAN+U+rVV10 (U = 1 eV on V)", "program": "our DFT code", "known_error": "On oxides and halides with a U in our tests, it missed measured formation enthalpies by 0.03 eV per atom and volumes by 2% on average. Its competing phases and elements may have used any of our builds. Put on one zero, their energies agreed within 0.13 meV per atom in nine of ten, but about one magnetic run in fifty ended in another state."}, "notes": ["A learned potential took the relaxation's first steps, and DFT finished it. No distortion of lower symmetry was looked for, except any that an order of spins or orbitals brings, so the crystal may be unstable against one.", "The values with spin–orbit coupling rest on a further run, with no atom moved and the spins started along c. All the others leave it out. In our tests on six compounds, our DFT code and VASP differed by 0.01 eV per atom on average in the coupling's effect on the formation energy.", "The hull is built from a list of measured and predicted phases of these elements, in the same method. Most of those were relaxed by a learned potential and then loosely by DFT, which in a few left the potential's cell as it was.", "The energies of the metals with a U, and of O₂, F₂ and Cl₂, each have a shift that is fitted to measured formation enthalpies.", "The formation energy is relative to bcc K, V's fitted energy, grey As and solid I₂.", "Our list of phases has no other structure of this formula, so none was compared.", "Its gap is called direct or indirect in the zone of the magnetic cell, which is twice as large as the crystal's primitive cell and folds its bands.", "In our tests on five chlorides and bromides, the gap in r²SCAN with a U was up to 1.5 eV too narrow.", "With spin–orbit coupling a gap in r²SCAN+U+rVV10 is usually too narrow, so it needn't be nearer the real one than the gap without.", "r²SCAN+U+rVV10 can choose the wrong magnetic order, or give one to a crystal that really has none."], "caution": "Some of these results are doubtful; see the notes after them.", "values": {"formation_energy_eV_per_atom": -0.681, "energy_above_hull_meV_per_atom": 42, "band_gap_eV": 1.94, "gap_is_direct": false, "least_direct_gap_eV": 1.96, "density_g_per_cm3": 4.38, "volume_Å3_per_atom": 39.04, "magnetic_order": "antiferromagnetic", "kind_of_order_is_decided_in_this_method": true, "net_moment_μB_per_formula_unit": 0.0, "formation_energy_with_spin_orbit_eV_per_atom": -0.667, "band_gap_with_spin_orbit_eV": 1.82, "dimensions_of_bonding": 3, "is_polar": false, "nearest_neighbours_Å": {"V–I": 2.85, "As–I": 2.87, "K–I": 3.42}, "neighbours": {"K": "6 I at 3.42 Å [KI₆ octahedron, angles 87 to 94°]", "V": "6 I at 2.85 Å [VI₆ octahedron, angles 84 to 96°]", "As": "6 I at 2.87 Å [AsI₆ octahedron, angles 83 to 96°]", "I": "1 V at 2.85 Å, 1 As at 2.87 Å (V–I–As 96°) and 1 K at 3.42 Å"}, "lowest_mixture_of_other_formulas": [{"formula": "AsI3", "space_group": "R-3", "share_of_atoms": 0.444, "formation_energy_eV_per_atom": -0.198, "structure_is_from": "the Materials Project"}, {"formula": "VI2", "space_group": "P-3m1", "share_of_atoms": 0.333, "formation_energy_eV_per_atom": -0.774, "structure_is_from": "the Materials Project"}, {"formula": "KI", "space_group": "Fm-3m", "share_of_atoms": 0.222, "formation_energy_eV_per_atom": -1.693, "structure_is_from": "the Materials Project"}], "energy_above_that_mixture_meV_per_atom": 42}, "structure": {"cell": {"a": 7.374, "c": 7.461}, "sites": [["K", "1a", 0, 0, 0], ["V", "1d", "1/3", "2/3", 0.5], ["As", "1f", "2/3", "1/3", 0.5], ["I", "6l", 0.0025, 0.3695, 0.7207]], "relaxed_in": "r²SCAN+U+rVV10 (U = 1 eV on V)", "before_relaxation": {"source": "a calculated one from the Alexandria database", "space_group": "P312", "cell": {"a": 7.455, "c": 7.839}, "sites": [["K", "1a", 0, 0, 0], ["V", "1d", "1/3", "2/3", 0.5], ["As", "1f", "2/3", "1/3", 0.5], ["I", "6l", 0.0083, 0.3754, 0.7081]]}}, "notes_on_the_results": {"notes": ["Through its 6 I, V shares edges with 3 As. Through its 6 I, As shares edges with 3 V. That count leaves out K.", "The spins lie 7.4 Å or more apart and hardly couple, so they would be paramagnetic at all but the lowest temperatures.", "Occupations of the d shells' natural orbitals, out of 1 for each spin, with U = 1 eV on V: V, majority 0.98 × 3, 0.20 × 2 and minority 0.14 × 2, 0.03 × 3.", "Its band edges weren't searched for again with spin–orbit coupling, so its gap with that may be too wide."]}, "run_times": {"relaxation_and_ground_state": ["The learned potential PET-OMat, first guess at the structure, which DFT may not use (9 atoms): 8 s on 4 vCPUs (AMD EPYC).", "Our DFT code, r²SCAN+U+rVV10 single point, 6 runs (spin-polarised): from 7 s (9 atoms, 3×3×3 k-mesh, light settings) to 23 s (9 atoms, 48 k-points, light settings) on 4 vCPUs, summing to 81 s.", "Our DFT code, r²SCAN+U+rVV10 single point, 2 runs (18 atoms, spin-polarised, light settings): 12 s (32 k-points) and 23 s (24 k-points) on 16 vCPUs (Intel Xeon).", "Our DFT code, r²SCAN+U+rVV10 relaxation, 4 runs (spin-polarised): from 14 s (9 atoms, 3×3×3 k-mesh, 7 steps) to 70 s (18 atoms, 90 k-points, 2 steps) on 16 vCPUs (Intel Xeon), summing to 2.6 min.", "Our DFT code, r²SCAN+U+rVV10 single point (9 atoms, 3×3×3 k-mesh, light settings): 14 s on 4 vCPUs (AMD EPYC).", "Our DFT code, r²SCAN+U+rVV10 single point with band energies, 4 runs (18 atoms, spin-polarised): from 23 s (8 k-points, bands at 15 k-points) to 3.1 min (90 k-points, bands at 58 k-points) on 16 vCPUs (Intel Xeon), summing to 5.6 min.", "Our DFT code, r²SCAN+U+rVV10+SOC single point with band energies (18 atoms, 8 k-points, bands at 15 k-points): 62 s on 16 vCPUs (Intel Xeon).", "Together these used 2.7 vCPU-hours."]}}